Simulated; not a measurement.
{"formula": "RbLiDy2O4", "space_group": "Cmcm", "property": "relaxed structure and formation energy", "method": {"name": "r²SCAN", "program": "our DFT code", "known_error": "On compounds of trivalent lanthanides with 4f in the core in our tests, it missed measured volumes by 1.5% and five formation enthalpies by 0.1 eV per atom on average. Its competing phases and elements may have used any of our builds. Put on one zero, their energies agreed within 0.13 meV per atom in nine of ten, but about one magnetic run in fifty ended in another state."}, "notes": ["A learned potential took the relaxation's first steps, and DFT finished it. No distortion of lower symmetry was looked for, except any that an order of spins or orbitals brings, so the crystal may be unstable against one.", "The hull is built from a list of measured and predicted phases of these elements, in the same method. Most of those were relaxed by a learned potential and then loosely by DFT, which in a few left the potential's cell as it was.", "A label such as O1 counts that element's sites, in the structure's order.", "The formation energy is relative to bcc Rb, bcc Li, hcp Dy (taken without spin, though weak 5d moments would lower that metal by about 20 meV per atom in r²SCAN with 4f frozen) and O₂ molecules.", "Our list of phases has no other structure of this formula, so none was compared.", "Dy is calculated as trivalent, with its 4f electrons held in the core, so their moment and levels are left out. Its PAW file is pslibrary's, regenerated with an added f projector that was set by agreement with VASP.", "Holding 4f in the core leaves false steps in formation energy from one lanthanide to the next. In our tests against measurement, and relative to La₂O₃, the sesquioxides in plain r²SCAN are bound too weakly by 0.4 eV for each Pr, 0.25 for Nd and 0.1 for Sm, and too strongly by up to 0.1 for Tb to Er and 0.2 for Tm. Gd's and Lu's, with 4f in the valence, are 0.15 and 0.2 too weak on that scale. The steps are smaller in alloys. The energy above the hull mostly cancels these steps. A frozen 4f shell overstates the lanthanides' contraction. In our r²SCAN tests against measured cells, insulators' volumes were typically 2% too large with Pr or Nd and 1 to 2% too small with Dy to Tm, against 0.5% too large with Y, La or Lu.", "The gap in r²SCAN is usually too narrow, but the 4f levels that are left out, above all Pr's and Tb's, can really lie inside a wide gap, and make the real one narrower still."], "values": {"formation_energy_eV_per_atom": -3.097, "energy_above_hull_meV_per_atom": 0, "band_gap_eV": 4.09, "gap_is_direct": false, "least_direct_gap_eV": 4.11, "density_g_per_cm3": 6.88, "volume_Å3_per_atom": 14.53, "magnetic_order_without_4f_moments": "none", "dimensions_of_bonding": 3, "is_polar": false, "nearest_neighbours_Å": {"Li–O": 1.92, "Dy–O": 2.24, "Rb–O": 2.91}, "neighbours": {"Rb": "8 O (2 at 2.91, 4 at 3.01 and 2 at 3.12 Å) and 2 Li at 3.07 Å [1 more O at 3.47 Å]", "Li": "4 O (2 at 1.92 and 2 at 1.96 Å) [LiO₄, with angles of 101, 124 and 131°]", "Dy": "6 O at 2.24 to 2.42 Å [DyO₆ octahedron, angles 80 to 101°]", "O1": "4 Dy at 2.42 Å and 2 Rb at 3.12 Å", "O2": "2 Li at 1.96 Å (124° apart), 2 Dy at 2.25 Å and 2 Rb at 2.91 Å", "O3": "1 Li at 1.92 Å, 3 Dy (2 at 2.24 and 1 at 2.27 Å) and 2 Rb at 3.01 Å"}, "shortest_distances_of_other_pairs_Å": {"Li–Dy": 2.86, "Dy–Dy": 3.41, "Rb–Rb": 3.45, "Li–Li": 3.45, "Rb–Dy": 3.8}, "lowest_mixture_of_other_formulas": [{"formula": "LiDyO2", "space_group": "Pnma", "share_of_atoms": 0.5, "formation_energy_eV_per_atom": -3.197, "structure_is_from": "the Materials Project"}, {"formula": "RbDyO2", "space_group": "R-3m", "share_of_atoms": 0.5, "formation_energy_eV_per_atom": -2.976, "structure_is_from": "the Materials Project"}], "energy_above_that_mixture_meV_per_atom": -10}, "structure": {"cell": {"a": 3.45, "b": 11.622, "c": 11.594}, "sites": [["Rb", "4c", 0, 0.0997, 0.25], ["Li", "4c", 0, 0.8186, 0.25], ["Dy", "8f", 0, 0.3655, 0.0584], ["O", "4a", 0, 0, 0], ["O", "4c", 0, 0.3981, 0.25], ["O", "8f", 0, 0.2503, 0.5997]], "relaxed_in": "r²SCAN", "before_relaxation": {"source": "a calculated one from the Alexandria database", "space_group": "Cmcm", "cell": {"a": 3.485, "b": 11.734, "c": 11.705}, "sites": [["Rb", "4c", 0, 0.0986, 0.25], ["Li", "4c", 0, 0.8188, 0.25], ["Dy", "8f", 0, 0.3652, 0.0585], ["O", "4a", 0, 0, 0], ["O", "4c", 0, 0.3983, 0.25], ["O", "8f", 0, 0.25, 0.599]]}}, "notes_on_the_results": {"notes": ["Through its 4 O, Li shares edges with 4 Dy, and corners with 2 Li (Li–O–Li 124°) and 2 Dy. Through its 6 O, Dy shares edges with 2 Li and 5 Dy, and corners with 1 Li and 3 Dy (Dy–O–Dy 161 to 180°). That count leaves out Rb.", "The relaxed crystal is itself among the listed phases, one from Alexandria.", "No moments survive from a start with parallel spins.", "The band gap is indirect, from a point near k = (0, 1, 0.22) to the zone-boundary point k = (0, 1, 0). At their nearest, the two edges' k-points lie 0.12 Å⁻¹ apart. The least direct gap lies at the zone-boundary point k = (0, 1, 0). Here k is in the reciprocal axes of the conventional cell."]}, "run_times": {"relaxation_and_ground_state": ["The learned potential PET-OMat, first guess at the structure, which DFT may not use (16 atoms): 11 s on 4 vCPUs (AMD EPYC).", "Our DFT code, r²SCAN single point, 2 runs (16 atoms): 14 s (48 k-points, spin-polarised) and 28 s (192 k-points) on 4 vCPUs (Intel Xeon).", "Our DFT code, r²SCAN relaxation (16 atoms, 48 k-points, 5 steps): 25 s on 4 vCPUs (Intel Xeon).", "Our DFT code, r²SCAN single point with band energies (16 atoms, 48 k-points, bands at 71 k-points): 12 s on 16 vCPUs (Intel Xeon).", "Our DFT code, r²SCAN single point with band energies (16 atoms, 48 k-points, bands at 17 k-points): 15 s on 4 vCPUs (Intel Xeon).", "Together these used 9.4 vCPU-minutes."]}}